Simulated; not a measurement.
{"material": "amorphous SiO₂/largely crystalline HfO₂ with an oxide layer of 75% Sr and 25% Y", "family": "dipole layers between amorphous silica and largely crystalline hafnia", "design": {"dopant": "Y", "codopant": "Sr", "share": 75}, "added_cations_1e14_per_cm2": {"Sr": 5.44, "Y": 1.81}, "method": "Learned potentials made this structure. NEP89 quenched the two films, and PET-MAD relaxed them, and then, with every mass set to 25 u, melted the middle of the stack at 5000 K, held it at 3200 K for 4.5 ps, cooled it to 1400 K in 9 ps and then to 100 K, and relaxed it. r²SCAN at 500 eV (PAW, Γ point, dipole correction) then relaxed it for up to 12 steps, towards 0.12 eV/Å. Atoms tagged 0 stayed where the potentials put them, and those tagged 2 moved as one body. The undoped stacks' and crystalline oxides' values were calculated beforehand in the DFT code, with the same PAW files. A threshold shift is the vacuum step of a blank, which is the same stack with a layer of HfO₂, less this stack's.", "check_against_measurements": "This method missed its check: for six elements, differences between mean shifts were 0.32 V off, where 0.25 was allowed and predicting no change gives 0.44. That supports a large change's direction, and not its size. The other quantities are unchecked. Measured with Sr alone, in other stacks: the most negative of five caps of unknown dose (Kirsch et al., Applied Physics Letters, 2008), whose shifts were 0.25 to 0.6 V in size (Sivasubramani et al., VLSI Symposium 2007). Measured with Y alone, in other stacks: −0.14 V for 0.1 nm of its oxide, and −0.22 V for 0.7 nm (Zheng et al., IEEE Transactions on Electron Devices, 2022).", "limits": "There is no silicon channel, gate metal or fixed charge, and the layer was put at the interface by hand. The potentials have no explicit long-range electrostatics. PET-MAD's energies favour large dipoles more than r²SCAN's do, so it probably exaggerates differences between layers. The slab's free faces can set its gap. The melt's height is fixed by an assumed volume for each oxide, which the added thickness mostly repeats.", "note": "This is one small glass. Its step scatters from glass to glass by 0.6 to 1.2 V, depending on the layer, so only the mean of many is a prediction. A state's shares are as the DFT code divides it among the atoms, and another division would give other shares.", "zero_of_the_shifts": "The blank only adds HfO₂ to HfO₂, which should shift nothing, yet its vacuum step lies 0.26 ± 0.05 V from that of the stack with no layer, for an unknown cause. So the zero of these shifts is unsure by about that much, and those from the blank were mostly more negative than the measured ones.", "threshold_shift_of_all_cells_V": {"mean": -1.021, "standard_error": 0.069, "cells": 126, "mean_from_the_stack_with_no_layer": -0.76}, "r2SCAN": {"vacuum_step_hafnia_less_silica_eV": -1.053, "slab_gap_eV": 3.536, "highest_filled_state_shares": {"Si": 0.03, "O": 0.95, "Hf": 0.0, "Y": 0.0, "Sr": 0.02}, "lowest_empty_state_shares": {"Si": 0.0, "O": 0.4, "Hf": 0.6, "Y": 0.0, "Sr": 0.0}, "threshold_shift_V": 0.432, "largest_force_left_eV_per_angstrom": 0.106, "dopants": {"Sr": {"effective_coordination_number": 5.52, "oxygen_bond_angstrom": 2.532, "share_of_its_oxygens_on_Si": 0.65, "share_of_its_oxygens_on_Hf": 0.38}, "Y": {"effective_coordination_number": 5.8, "oxygen_bond_angstrom": 2.299, "share_of_its_oxygens_on_Si": 0.27, "share_of_its_oxygens_on_Hf": 0.73}}, "Si_O_Si_bridges": 42, "oxygens_on_one_Si": 12, "O_O_bonds": 0}, "structure_from_the_learned_potentials": {"cell_angstrom": [10.5, 10.5, 30.0], "elements": "Si O O Si Si O O O O Si O O O Si O Si O Si O O O O Si O Si Si Si Si O O Si O O O Si Si Si Si O O O O Si O O O Si O O O O O O O O Si O O O O O O O O O Si O Si O Si O Si O O O Hf O O Hf O Hf Hf Hf O O Hf Hf O Hf O O O Hf O Hf O O O O O Hf Hf O O Hf O Hf O O O O O O Hf Hf O O Hf O O O O O Hf O Hf O O O Hf O Hf O O O Hf Hf O O Hf O O O O O O Y O O Sr Sr O Sr O O Sr Sr Y O Sr O", "tags": "01111010111010101101110001110011001101001000010100111111110111100010000121221121212121122221121111212221221111211112212212112222221221121211212111111111111111111", "positions_angstrom": [[6.169, 8.598, 8.858], [1.636, 2.491, 11.956], [9.423, 2.948, 10.295], [9.764, 9.893, 11.443], [8.8, 5.866, 11.79], [3.147, 6.063, 7.099], [2.266, 4.91, 11.144], [7.966, 6.501, 6.355], [5.491, 8.459, 10.342], [7.35, 0.519, 12.879], [2.689, 4.415, 14.531], [3.481, 0.656, 8.518], [7.381, 1.809, 11.856], [1.668, 5.991, 7.789], [6.026, 10.096, 12.576], [1.436, 3.488, 6.489], [0.9, 0.442, 14.707], [0.707, 9.469, 14.086], [7.749, 8.847, 9.049], [2.36, 5.297, 17.078], [4.996, 0.689, 10.563], [4.491, 6.685, 16.074], [9.06, 3.06, 6.835], [9.16, 4.525, 7.48], [2.323, 1.757, 8.706], [8.523, 2.996, 11.716], [4.081, 3.688, 13.969], [1.429, 6.241, 10.776], [2.502, 4.258, 5.476], [5.231, 5.897, 5.698], [8.735, 7.802, 9.791], [7.928, 4.51, 11.493], [0.892, 1.212, 9.228], [1.892, 6.64, 9.268], [5.122, 9.727, 11.305], [1.777, 4.278, 15.938], [6.396, 6.218, 6.842], [5.208, 6.429, 14.659], [6.425, 4.864, 7.78], [9.197, 1.808, 7.868], [9.169, 5.996, 13.312], [5.918, 7.503, 7.698], [6.14, 3.351, 7.203], [2.119, 2.193, 7.154], [5.834, 2.175, 8.272], [3.03, 2.841, 9.727], [3.899, 4.96, 6.126], [0.281, 4.608, 15.534], [10.445, 3.09, 5.895], [4.702, 3.563, 6.454], [1.968, 2.756, 16.485], [10.372, 5.838, 11.043], [4.124, 2.237, 14.657], [1.998, 7.293, 11.874], [5.25, 4.754, 14.331], [2.744, 3.37, 11.25], [4.236, 7.1, 13.442], [9.378, 0.485, 10.318], [7.493, 2.953, 6.32], [4.003, 3.427, 12.327], [7.98, 7.012, 10.981], [9.957, 8.562, 10.518], [0.556, 9.814, 12.446], [9.209, 6.753, 8.686], [0.376, 6.528, 6.868], [5.028, 0.92, 8.937], [8.55, 9.97, 12.515], [9.854, 1.72, 9.351], [5.696, 10.062, 8.437], [9.309, 6.097, 7.238], [1.32, 4.409, 7.849], [3.091, 8.028, 12.812], [7.321, 10.122, 22.706], [8.86, 2.462, 16.396], [2.067, 2.386, 24.471], [5.571, 3.757, 22.996], [7.457, 3.698, 18.949], [2.057, 8.714, 20.848], [3.823, 6.341, 24.099], [5.569, 8.864, 20.85], [2.07, 3.756, 22.998], [5.589, 9.835, 18.748], [9.07, 9.008, 22.999], [4.174, 0.763, 19.193], [5.573, 5.196, 24.522], [7.432, 2.379, 20.378], [9.005, 10.09, 19.136], [7.319, 7.596, 22.515], [0.323, 6.343, 24.099], [0.318, 7.595, 22.514], [9.07, 7.637, 24.472], [5.603, 10.418, 16.896], [2.041, 10.106, 19.136], [5.572, 10.446, 24.522], [1.915, 4.689, 18.974], [0.248, 0.787, 18.789], [5.55, 3.097, 20.88], [9.15, 3.541, 20.891], [2.068, 7.636, 24.474], [5.936, 2.655, 16.757], [2.07, 9.007, 23.0], [7.322, 6.342, 24.098], [3.815, 7.595, 22.515], [9.072, 1.024, 20.6], [0.321, 1.093, 24.096], [0.32, 10.12, 22.708], [0.257, 2.172, 20.387], [2.379, 6.221, 20.203], [3.743, 8.637, 18.76], [8.82, 6.243, 20.221], [0.317, 2.344, 22.512], [8.759, 10.351, 17.13], [9.076, 8.727, 20.817], [9.093, 4.845, 18.74], [7.23, 7.435, 20.4], [9.07, 10.446, 24.522], [3.814, 2.344, 22.513], [3.897, 7.493, 20.416], [0.322, 4.872, 22.709], [2.071, 10.445, 24.523], [2.018, 3.571, 20.834], [5.568, 2.387, 24.468], [0.345, 6.054, 18.795], [0.297, 7.41, 20.295], [2.073, 5.194, 24.524], [3.821, 1.093, 24.097], [9.068, 2.387, 24.468], [3.821, 4.871, 22.709], [5.568, 7.637, 24.47], [9.071, 3.758, 22.996], [7.048, 0.724, 19.189], [7.321, 1.094, 24.095], [3.82, 10.12, 22.709], [2.033, 1.061, 20.55], [8.202, 5.701, 17.247], [5.57, 9.008, 22.998], [3.716, 2.342, 20.379], [7.316, 2.347, 22.512], [3.608, 3.454, 18.705], [7.304, 1.261, 16.392], [9.072, 5.196, 24.522], [0.341, 8.8, 18.867], [7.322, 4.873, 22.706], [5.549, 6.404, 19.898], [9.306, 2.969, 13.094], [10.432, 8.448, 14.99], [0.219, 1.338, 16.585], [7.323, 0.873, 14.444], [2.302, 8.805, 14.031], [0.598, 4.437, 13.168], [5.667, 4.924, 17.707], [2.326, 0.02, 17.224], [8.35, 7.912, 16.01], [6.736, 6.823, 14.687], [0.26, 3.477, 18.775], [2.434, 7.822, 16.471], [8.254, 4.459, 14.97], [3.956, 1.69, 16.878], [3.684, 9.3, 11.952], [2.79, 0.867, 13.159], [7.338, 8.604, 18.765]]}, "structure_after_r2SCAN": {"cell_angstrom": [10.5, 10.5, 30.0], "elements": "Si O O Si Si O O O O Si O O O Si O Si O Si O O O O Si O Si Si Si Si O O Si O O O Si Si Si Si O O O O Si O O O Si O O O O O O O O Si O O O O O O O O O Si O Si O Si O Si O O O Hf O O Hf O Hf Hf Hf O O Hf Hf O Hf O O O Hf O Hf O O O O O Hf Hf O O Hf O Hf O O O O O O Hf Hf O O Hf O O O O O Hf O Hf O O O Hf O Hf O O O Hf Hf O O Hf O O O O O O Y O O Sr Sr O Sr O O Sr Sr Y O Sr O", "tags": "01111010111010101101110001110011001101001000010100111111110111100010000121221121212121122221121111212221221111211112212212112222221221121211212111111111111111111", "positions_angstrom": [[6.169, 8.598, 8.858], [1.708, 2.477, 11.902], [9.422, 2.951, 10.287], [9.756, 9.9, 11.414], [8.789, 5.866, 11.764], [3.147, 6.063, 7.099], [2.24, 4.908, 11.109], [7.966, 6.501, 6.355], [5.501, 8.445, 10.336], [7.33, 0.52, 12.828], [2.691, 4.461, 14.401], [3.481, 0.656, 8.518], [7.35, 1.798, 11.79], [1.668, 5.991, 7.789], [6.001, 10.085, 12.565], [1.436, 3.488, 6.489], [0.931, 0.501, 14.628], [0.722, 9.525, 14.032], [7.749, 8.847, 9.049], [2.349, 5.342, 16.938], [4.985, 0.681, 10.56], [4.548, 6.748, 15.974], [9.06, 3.06, 6.835], [9.16, 4.525, 7.48], [2.323, 1.757, 8.706], [8.493, 2.986, 11.684], [4.095, 3.733, 13.873], [1.398, 6.235, 10.758], [2.502, 4.258, 5.476], [5.231, 5.897, 5.698], [8.73, 7.802, 9.786], [7.908, 4.507, 11.486], [0.892, 1.212, 9.228], [1.892, 6.64, 9.268], [5.114, 9.711, 11.284], [1.775, 4.311, 15.807], [6.396, 6.218, 6.842], [5.223, 6.47, 14.545], [6.425, 4.864, 7.78], [9.197, 1.808, 7.868], [9.194, 5.989, 13.275], [5.918, 7.503, 7.698], [6.14, 3.351, 7.203], [2.119, 2.193, 7.154], [5.834, 2.175, 8.272], [3.054, 2.871, 9.67], [3.899, 4.96, 6.126], [0.266, 4.593, 15.423], [10.445, 3.09, 5.895], [4.702, 3.563, 6.454], [1.976, 2.794, 16.345], [10.346, 5.82, 10.997], [4.134, 2.28, 14.549], [1.933, 7.288, 11.867], [5.262, 4.788, 14.276], [2.787, 3.393, 11.194], [4.206, 7.091, 13.347], [9.358, 0.476, 10.282], [7.493, 2.953, 6.32], [4.064, 3.499, 12.232], [7.965, 7.013, 10.967], [9.954, 8.561, 10.507], [0.554, 9.857, 12.398], [9.209, 6.753, 8.686], [0.376, 6.528, 6.868], [5.028, 0.92, 8.937], [8.53, 9.971, 12.472], [9.854, 1.72, 9.351], [5.696, 10.062, 8.437], [9.309, 6.097, 7.238], [1.32, 4.409, 7.849], [3.061, 8.029, 12.75], [7.268, 10.134, 22.539], [8.803, 2.518, 16.363], [2.014, 2.398, 24.304], [5.518, 3.77, 22.829], [7.394, 3.753, 18.813], [2.013, 8.737, 20.684], [3.77, 6.353, 23.932], [5.522, 8.882, 20.685], [2.018, 3.768, 22.831], [5.543, 9.853, 18.592], [9.017, 9.02, 22.832], [4.151, 0.777, 19.088], [5.52, 5.208, 24.355], [7.373, 2.411, 20.208], [8.958, 10.111, 18.982], [7.266, 7.608, 22.347], [0.27, 6.355, 23.932], [0.265, 7.607, 22.347], [9.018, 7.65, 24.305], [5.548, 10.431, 16.748], [1.995, 10.134, 19.001], [5.52, 10.458, 24.354], [1.864, 4.701, 18.821], [0.204, 0.796, 18.656], [5.498, 3.129, 20.717], [9.104, 3.563, 20.72], [2.015, 7.648, 24.307], [5.893, 2.676, 16.661], [2.017, 9.019, 22.833], [7.27, 6.355, 23.931], [3.762, 7.607, 22.348], [9.009, 1.049, 20.434], [0.268, 1.106, 23.929], [0.268, 10.133, 22.541], [0.199, 2.197, 20.225], [2.356, 6.244, 20.019], [3.708, 8.655, 18.596], [8.761, 6.27, 20.04], [0.264, 2.356, 22.345], [8.736, 10.374, 16.982], [9.028, 8.75, 20.653], [9.044, 4.858, 18.562], [7.184, 7.456, 20.235], [9.018, 10.458, 24.355], [3.761, 2.356, 22.346], [3.857, 7.511, 20.254], [0.27, 4.884, 22.542], [2.018, 10.457, 24.356], [1.959, 3.602, 20.664], [5.515, 2.4, 24.3], [0.299, 6.055, 18.659], [0.242, 7.433, 20.13], [2.021, 5.207, 24.356], [3.768, 1.106, 23.93], [9.015, 2.4, 24.301], [3.768, 4.883, 22.541], [5.516, 7.649, 24.303], [9.018, 3.77, 22.829], [7.006, 0.777, 18.98], [7.269, 1.106, 23.928], [3.767, 10.132, 22.542], [1.982, 1.099, 20.398], [8.137, 5.743, 17.102], [5.517, 9.02, 22.83], [3.67, 2.37, 20.221], [7.263, 2.359, 22.344], [3.562, 3.461, 18.543], [7.268, 1.288, 16.331], [9.019, 5.208, 24.355], [0.3, 8.806, 18.703], [7.269, 4.885, 22.539], [5.507, 6.428, 19.745], [9.272, 2.925, 13.061], [10.447, 8.501, 14.93], [0.191, 1.416, 16.478], [7.299, 0.899, 14.381], [2.314, 8.845, 13.969], [0.578, 4.373, 13.072], [5.607, 4.947, 17.586], [2.306, 0.055, 17.105], [8.302, 7.982, 15.848], [6.743, 6.882, 14.466], [0.22, 3.478, 18.591], [2.465, 7.87, 16.389], [8.188, 4.477, 14.874], [3.929, 1.722, 16.764], [3.654, 9.281, 11.868], [2.854, 0.861, 13.103], [7.292, 8.638, 18.605]]}, "run_times": ["melt and quench of 2 cells with the learned potential PET-MAD, 64 runs (161 atoms): 2,506 to 7,075 s each on 4 vCPUs (AMD EPYC, Intel Xeon).", "r²SCAN relaxation, 128 runs (161 atoms): 135 to 1,122 s each on 16 vCPUs (AMD EPYC, Intel Xeon).", "HSE06 single point, 4 runs (161 atoms): 545 to 1,214 s each on 16 vCPUs (AMD EPYC, Intel Xeon)."]}